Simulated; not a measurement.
{"formula": "AuZn6Ga12", "space_group": "R-3", "property": "plasma frequency and Fermi velocity", "method": {"name": "r²SCAN", "program": "The DFT code and BoltzTraP2 26.3.1", "known_error": "In our tests on 28 metals, its plasma frequencies missed the measured ones by 13% in the median and were mostly too high, most of all in the magnets Fe and FeSn, at 1.7 and 2.6 times the measured."}, "notes": ["BoltzTraP2 interpolated the bands from 2446 irreducible k-points. The sums over the Fermi surface are at 300 K, without spin–orbit coupling. The plasma frequency is Drude's, unscreened. All electrons are taken to have one mean free path λ, which isn't calculated. Correlations that make electrons heavier are left out."], "values": {"plasma_frequency_eV": 5.15, "rms_fermi_velocity_1e5_m_per_s": 8.1, "resistivity_times_mean_free_path_1e-16_ohm_m2": 16.1, "lowest_plasma_frequency_eV": 4.99, "highest_plasma_frequency_eV": 5.43, "resistivity_times_mean_free_path_along_best_axis_1e-16_ohm_m2": 14.8, "resistivity_times_mean_free_path_along_worst_axis_1e-16_ohm_m2": 16.8}, "structure": {"cell": {"a": 10.695, "c": 10.161}, "sites": [["Au", "3a", 0, 0, 0], ["Zn", "18f", 0.0329, 0.1582, 0.6881], ["Ga", "18f", 0.057, 0.2663, 0.4333], ["Ga", "18f", 0.0615, 0.2598, 0.9279]], "relaxed_in": "r²SCAN", "starting_structure": "a calculated one from the Alexandria database"}, "ground_state": {"method": "r²SCAN", "program": "dft", "energy_above_hull_meV_per_atom": 70, "magnetic_order": "none"}, "notes_on_the_results": {"notes": ["The plasma frequency is 4.99 eV in the ab plane and 5.43 along c, with a root mean square of 5.15. On their own k-mesh, these sums have 0.27 states per eV and atom at the Fermi level.", "The resistivity times λ is 16.8 × 10⁻¹⁶ Ω m² in the ab plane and 14.8 along c, with a harmonic mean of 16.1."]}, "run_times": {"this_property": ["r²SCAN single point with band energies, 10 runs (19 atoms, 160 k-points): from 37 s (bands at 46 k-points) to 2.4 min (bands at 1,223 k-points) on 16 vCPUs, summing to 15 min.", "BoltzTraP2, band interpolation and Boltzmann transport, 5 runs (19 atoms, 7 bands): from 5 s (46 irreducible k-points) to 34 s (2,446 irreducible k-points) on 4 vCPUs (Intel Xeon), summing to 64 s.", "Together these used 4.2 vCPU-hours."]}}